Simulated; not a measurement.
{"property": "hyperfine couplings of a paramagnetic defect, as ESR and ENDOR would see them", "host": "monoclinic HfO₂", "formula": "HfO2", "defect": "a vacancy of Hf next to a vacancy of O", "symbol": "v_Hf–v_O", "charge": -1, "spin_S": "1/2", "lies_on": "site 2 of O's 2 kinds (3 Hf at a mean 2.08 Å in the crystal)", "method": "Every coupling is calculated by DFT, and not measured, in the plane-wave PAW program VASP 6.6.1 (a patched build), with the tensors as in Szász, Hornos, Marsman and Gali (Phys. Rev. B 88, 075202). Each is under its method's name: the screened hybrid HSE06; DD-PBE0, an unscreened hybrid with a share of 1/ε∞ = 0.22 of exact exchange (with ε∞ from r²SCAN in our DFT code); the meta-GGA r²SCAN; or the GGA PBEsol. With less exact exchange a trapped carrier tends to spread further. The cell has 144 sites, on r²SCAN's lattice from our DFT code, with the Γ point alone, a cutoff of 400 eV and the PAW files Hf_sv and O. The starting structure and the spin came from an earlier search over sites, shapes and spins, in r²SCAN and HSE06 in our DFT code. HSE06 relaxed it at that spin, aiming at forces under 0.05 eV/Å. Each method was then made self-consistent at that one structure and spin, from HSE06's orbitals. The contact term includes VASP's perturbative term for the core's polarisation at O, which VASP finds with a GGA's potential in every method. It leaves out the frozen core's polarisation at Hf. No quadrupole coupling is given for Hf, as the field gradient there depends too much on the PAW file or on spin–orbit coupling. The calculation is scalar-relativistic, with no spin–orbit coupling, and so has no g shift and no orbital term. It has no vibrations either. Nuclear spins, moments and abundances are from EasySpin's table, after Stone (IAEA INDC(NDS)-0658 and 0650).", "lab_check": "For nuclei other than transition-metal guests' own, the method passed its check against 73 measured couplings of 45 centres: HSE06's median error in a coupling's size was 7%, with 65 within 30%. DD-PBE0's was 7%, r²SCAN's 10% and PBEsol's 19%. HSE06's median error in 16 measured quadrupole couplings' sizes was 8%, and 58 of 71 centres had the point group of their source's model. Signs weren't checked, and many of the measured values were read from abstracts or from others' tables. Another 8 measured centres have no finished calculation.", "known_error": "In tests in HSE06 on a few centres, the largest coupling of the atom with the most spin changed by up to 7% in a cell twice as large (5 centres, in SiC, AlN, Si₃N₄ and HfO₂), by up to 3% with a higher cutoff and finer grids (9 centres), and by under 1% when relaxed further (10). In the first two of those tests, weaker couplings changed by up to 11% and 6%. All of those were at the Γ point. For five more centres in smaller cells of InGaZnO₄, In₂O₃ and ZnO, three of them at a mean-value point, the higher cutoff and finer grids changed none by over 4%. In narrower gaps the spin reaches further, and the errors are larger: for Se⁺ in Si, in PBEsol, 512 sites on a mesh changed the nearest Si's coupling by about 20%, and a weaker one by over a factor of two. Each PAW file was tested on a few small radicals or free ions, against all-electron X2C in PySCF in the same functional, with the coupling's operator by our own code. Each isotope below has VASP's error in a for the worst test with s-like spin, and for the worst with pure p or d spin, whose a comes from polarisation alone, where there was such a test. Those errors are percentages of the all-electron HSE06 value, and a positive one lies on the side away from zero. With p or d spin, much of r²SCAN's and PBEsol's difference from HSE06 in a is this error in the core's treatment, so b and the atoms' spins compare the functionals more fairly. The field gradients weren't tested in that way. Quadrupole couplings of B, Zn, Ga, Ge and In may be somewhat off. Searching 61 defects again, with three times the random moves, found a lower state at 7 of their 183 stable charges (4%).", "definitions": "Couplings are for H = S·A·I, with the state's whole spin S, and include the sign of the isotope's magnetic moment. The isotropic part a is the contact term. The axial part b is half of the dipolar principal value of largest size, so an axial tensor has a + 2b along its axis and a − b across it. At g = 2, 28.0 MHz splits a line by 1 mT. Vzz is the electric field gradient's principal value of largest size, and η is |Vxx − Vyy|/|Vzz|. In the methods other than HSE06, b and Vzz are from the principal values whose axes lie nearest to HSE06's. An atom's spin is the net spin, in electrons, of all the space that is nearer to it than to any other atom, so a vacancy's is shared among its neighbours. The parts by angular momentum are those within its PAW sphere, which misses much of a diffuse orbital and can take in some of a neighbour's. Places are in Å from the defect's middle. They and the axes are in the Cartesian frame of the primitive cell below. A small v is a vacancy.", "notes": ["In the search this charge was never the lowest, at any Fermi level in the gap, so it would be seen only out of equilibrium, as after light or irradiation."], "structure_in_HSE06": {"in_words": "A 7-fold site of Hf is empty. A 3-fold site of O is empty. The two empty sites are 2.05 Å apart.", "atoms_as_element_x_y_z_spin": ["O 0.50 1.82 -0.98 0.89", "O 2.77 -0.95 0.90 0.00", "O -0.03 1.29 1.71 0.03", "Hf 2.13 -2.20 -0.68 0.00", "Hf 1.53 0.25 2.14 0.00", "O -1.61 -1.04 -1.67 0.00", "O -2.09 -1.14 1.14 0.00", "O -2.08 1.71 -1.90 0.01", "O -2.63 1.78 1.00 0.00", "O 1.26 -1.31 -2.35 0.00", "O 0.30 -3.04 -0.77 0.00", "O 0.41 -1.36 2.71 0.00", "O 2.69 1.70 0.86 0.00"]}, "spin_on_all_atoms_by_element": {"HSE06": {"Hf": -0.02, "O": 1.02}, "DD-PBE0": {"Hf": -0.02, "O": 1.02}, "r²SCAN": {"Hf": -0.03, "O": 1.02}, "PBEsol": {"Hf": -0.02, "O": 1.02}}, "isotopes": {"¹⁷O": {"I": "5/2", "γ/2π_MHz/T": -5.774, "Q_barn": -0.0256, "natural_abundance_percent": 0.038, "tests_on_radicals": {"with s-like spin": {"all_electron_a_in_HSE06_MHz": -275, "VASP's_error_percent": {"HSE06": 3, "r²SCAN": 15, "PBEsol": 6}}, "with pure p spin": {"all_electron_a_in_HSE06_MHz": -58.8, "VASP's_error_percent": {"HSE06": 5, "r²SCAN": 69, "PBEsol": 19}}, "VASP's_error_in_b_in_HSE06_percent": 2}}, "¹⁷⁷Hf": {"I": "7/2", "γ/2π_MHz/T": 1.728, "Q_barn": 3.37, "natural_abundance_percent": 18.6, "tests_on_radicals": {"with pure d spin": "none", "with s-like spin": {"all_electron_a_in_HSE06_MHz": 511, "VASP's_error_percent": {"HSE06": 10, "r²SCAN": 10, "PBEsol": 12}}, "VASP's_error_in_b_in_HSE06_percent": -7}}}, "about_the_shells": "No symmetry was imposed on the runs. The approximate point group has those of the crystal's operations that keep the nearby atoms within 0.07 Å (0.2 Å in a flexible network, if its bonds match), and the main spins and their couplings within 15%, in HSE06 or on a mesh if one was run. Spins and tensors are averaged over it, since the supercell and its k-point often have less symmetry than the defect. Where they split like nuclei by more than that, the group found is too low. A shell is the nuclei of one element that lie about as far from the defect's middle and whose principal values match within about 5% of the largest, by symmetry or by chance. Its values are their mean, and its place, neighbours and axis are those of one of them. Only the defect's own atoms, those with the most spin and the most strongly coupled are given, and none that lies nearly as close to the defect's image in the next cell. The values are for one frozen structure, whose spin can be gathered on fewer atoms than ESR finds. A real centre that hops or tunnels between like distortions shows their average, and one on another of the host's sites may differ.", "approximate_point_group": "C1", "shells": [{"nucleus": "¹⁷O", "count": 1, "role": "the one with the most spin in HSE06", "place_Å": "0.50 1.82 -0.98", "neighbours": "2 Hf at 2.12 to 2.19 Å", "spin_on_each_atom": {"HSE06": 0.886, "DD-PBE0": 0.876, "r²SCAN": 0.834, "PBEsol": 0.715}, "spin_in_its_sphere_in_HSE06": {"s": 0.012, "p": 0.701}, "isotropic_a_MHz": {"HSE06": -44.9, "DD-PBE0": -43.3, "r²SCAN": -96.1, "PBEsol": -27.5}, "core's_part_of_a_in_HSE06_MHz": 110, "axial_b_MHz": {"HSE06": -129, "DD-PBE0": -128, "r²SCAN": -123, "PBEsol": -104}, "principal_values_in_HSE06_MHz": [-303, 84.9, 83.6], "axis_of_b_in_HSE06": "-0.61 0.18 0.77", "quadrupole_coupling_eQVzz/h_MHz": {"HSE06": -15.2, "DD-PBE0": -15.1, "r²SCAN": -14.3, "PBEsol": -11.8}, "η_in_HSE06": 0.1}, {"nucleus": "¹⁷O", "count": 1, "place_Å": "0.78 1.23 -3.49", "from_the_nearest_atom_with_the_most_spin_Å": 2.59, "neighbours": "3 Hf at 2.05 to 2.15 Å", "spin_on_each_atom": {"HSE06": 0.041, "DD-PBE0": 0.043, "r²SCAN": 0.051, "PBEsol": 0.067}, "spin_in_its_sphere_in_HSE06": {"s": 0.002, "p": 0.037}, "isotropic_a_MHz": {"HSE06": -11.7, "DD-PBE0": -11.4, "r²SCAN": -13.7, "PBEsol": -8.3}, "core's_part_of_a_in_HSE06_MHz": 6.09, "axial_b_MHz": {"HSE06": -7.56, "DD-PBE0": -7.86, "r²SCAN": -9.0, "PBEsol": -10.9}, "principal_values_in_HSE06_MHz": [-26.8, -4.26, -4.0], "axis_of_b_in_HSE06": "-0.04 0.01 1.00", "quadrupole_coupling_eQVzz/h_MHz": {"HSE06": 1.16, "DD-PBE0": 1.13, "r²SCAN": 0.99, "PBEsol": 0.99}, "η_in_HSE06": 0.54}, {"nucleus": "¹⁷⁷Hf", "count": 1, "place_Å": "2.08 3.18 -0.56", "from_the_nearest_atom_with_the_most_spin_Å": 2.12, "neighbours": "7 O at 2.01 to 2.26 Å", "spin_on_each_atom": {"HSE06": -0.009, "DD-PBE0": -0.009, "r²SCAN": -0.011, "PBEsol": -0.009}, "spin_in_its_sphere_in_HSE06": {"s": -0.001, "p": -0.001, "d": -0.01}, "isotropic_a_MHz": {"HSE06": -22.2, "DD-PBE0": -21.8, "r²SCAN": -22.8, "PBEsol": -19.6}, "axial_b_MHz": {"HSE06": -0.9, "DD-PBE0": -0.87, "r²SCAN": -0.83, "PBEsol": -0.55}, "principal_values_in_HSE06_MHz": [-24.0, -21.6, -20.9], "axis_of_b_in_HSE06": "0.87 0.43 -0.22"}, {"nucleus": "¹⁷O", "count": 1, "place_Å": "-0.03 1.29 1.71", "from_the_nearest_atom_with_the_most_spin_Å": 2.79, "neighbours": "2 Hf at 1.93 to 1.98 Å", "spin_on_each_atom": {"HSE06": 0.031, "DD-PBE0": 0.033, "r²SCAN": 0.047, "PBEsol": 0.077}, "spin_in_its_sphere_in_HSE06": {"s": 0.001, "p": 0.027}, "isotropic_a_MHz": {"HSE06": -9.78, "DD-PBE0": -9.85, "r²SCAN": -14.1, "PBEsol": -11.5}, "core's_part_of_a_in_HSE06_MHz": 4.42, "axial_b_MHz": {"HSE06": -5.58, "DD-PBE0": -5.95, "r²SCAN": -8.09, "PBEsol": -11.9}, "principal_values_in_HSE06_MHz": [-20.9, -4.31, -4.1], "axis_of_b_in_HSE06": "-0.11 -0.29 0.95", "quadrupole_coupling_eQVzz/h_MHz": {"HSE06": 1.27, "DD-PBE0": 1.28, "r²SCAN": 1.34, "PBEsol": 1.46}, "η_in_HSE06": 0.33}, {"nucleus": "¹⁷⁷Hf", "count": 1, "place_Å": "-0.48 2.67 -2.75", "from_the_nearest_atom_with_the_most_spin_Å": 2.19, "neighbours": "7 O at 2.05 to 2.23 Å", "spin_on_each_atom": {"HSE06": -0.011, "DD-PBE0": -0.011, "r²SCAN": -0.012, "PBEsol": -0.011}, "spin_in_its_sphere_in_HSE06": {"s": -0.001, "p": -0.001, "d": -0.011}, "isotropic_a_MHz": {"HSE06": -19.1, "DD-PBE0": -18.9, "r²SCAN": -19.7, "PBEsol": -17.8}, "axial_b_MHz": {"HSE06": -0.25, "DD-PBE0": -0.23, "r²SCAN": -0.18, "PBEsol": 0.24}, "principal_values_in_HSE06_MHz": [-19.6, -19.0, -18.8], "axis_of_b_in_HSE06": "0.00 0.01 1.00"}, {"nucleus": "¹⁷O", "count": 1, "place_Å": "3.12 1.58 -1.77", "from_the_nearest_atom_with_the_most_spin_Å": 2.74, "neighbours": "4 Hf at 2.14 to 2.26 Å", "spin_on_each_atom": {"HSE06": 0.018, "DD-PBE0": 0.018, "r²SCAN": 0.02, "PBEsol": 0.023}, "spin_in_its_sphere_in_HSE06": {"s": 0.001, "p": 0.016}, "isotropic_a_MHz": {"HSE06": -5.8, "DD-PBE0": -5.59, "r²SCAN": -6.26, "PBEsol": -3.51}, "core's_part_of_a_in_HSE06_MHz": 2.59, "axial_b_MHz": {"HSE06": -3.51, "DD-PBE0": -3.59, "r²SCAN": -3.91, "PBEsol": -4.09}, "principal_values_in_HSE06_MHz": [-12.8, -2.31, -2.28], "axis_of_b_in_HSE06": "0.97 -0.01 -0.24", "quadrupole_coupling_eQVzz/h_MHz": {"HSE06": -0.77, "DD-PBE0": -0.78, "r²SCAN": -0.79, "PBEsol": -0.8}, "η_in_HSE06": 0.58}, {"nucleus": "¹⁷O", "count": 1, "place_Å": "1.27 3.80 -2.41", "from_the_nearest_atom_with_the_most_spin_Å": 2.55, "neighbours": "3 Hf at 2.04 to 2.11 Å", "spin_on_each_atom": {"HSE06": 0.015, "DD-PBE0": 0.016, "r²SCAN": 0.021, "PBEsol": 0.03}, "spin_in_its_sphere_in_HSE06": {"s": 0.001, "p": 0.015}, "isotropic_a_MHz": {"HSE06": -2.98, "DD-PBE0": -2.89, "r²SCAN": -4.01, "PBEsol": -2.31}, "core's_part_of_a_in_HSE06_MHz": 2.41, "axial_b_MHz": {"HSE06": -3.26, "DD-PBE0": -3.4, "r²SCAN": -4.07, "PBEsol": -5.22}, "principal_values_in_HSE06_MHz": [-9.49, 0.45, 0.12], "axis_of_b_in_HSE06": "-0.03 0.97 -0.24", "quadrupole_coupling_eQVzz/h_MHz": {"HSE06": -0.83, "DD-PBE0": -0.8, "r²SCAN": -0.72, "PBEsol": -0.71}, "η_in_HSE06": 0.99}, {"nucleus": "¹⁷⁷Hf", "count": 1, "place_Å": "0.01 0.53 -5.36", "from_the_nearest_atom_with_the_most_spin_Å": 4.6, "neighbours": "7 O at 2.04 to 2.26 Å", "spin_on_each_atom": {"HSE06": 0.002, "DD-PBE0": 0.002, "r²SCAN": 0.002, "PBEsol": 0.002}, "spin_in_its_sphere_in_HSE06": {"d": 0.001}, "isotropic_a_MHz": {"HSE06": 2.47, "DD-PBE0": 2.53, "r²SCAN": 2.65, "PBEsol": 1.55}, "axial_b_MHz": {"HSE06": 0.71, "DD-PBE0": 0.74, "r²SCAN": 0.82, "PBEsol": 0.99}, "principal_values_in_HSE06_MHz": [3.88, 1.77, 1.75], "axis_of_b_in_HSE06": "0.42 0.41 0.81"}], "agreement_between_methods": {"about": "Each is against HSE06. The overlap is 1 − Σ|s − s′|/Σ(|s| + |s′|) over all atoms, and is 1 where their spins are the same. The counts and the mean are over the shells above that have a principal value of 5 MHz or more in HSE06, and the mean is of the changes' sizes, in the principal value whose axis lies nearest to that of HSE06's largest. DD-PBE0 has nearly HSE06's share of exact exchange in this host, so their agreement is little test.", "DD-PBE0": {"overlap_of_the_atoms'_spins": 0.99, "shells_with_the_same_sign_of_a": "7 of 7", "same_strongest_shell": true, "mean_change_in_the_largest_principal_value_percent": 2}, "r²SCAN": {"overlap_of_the_atoms'_spins": 0.95, "shells_with_the_same_sign_of_a": "7 of 7", "same_strongest_shell": true, "mean_change_in_the_largest_principal_value_percent": 17}, "PBEsol": {"overlap_of_the_atoms'_spins": 0.84, "shells_with_the_same_sign_of_a": "7 of 7", "same_strongest_shell": true, "mean_change_in_the_largest_principal_value_percent": 25}}, "host_crystal": {"space_group": "P2_1/c", "primitive_cell_Å": ["5.1136 0.0000 -0.0068", "0.0000 5.1816 0.0000", "-0.8647 0.0000 5.2237"], "supercell_matrix": [[-1, 2, -1], [1, 2, 1], [2, -1, -1]], "nearest_image_Å": 12.4}, "run_times": ["a rough start in PBEsol or PBEsol+U, an HSE06 relaxation, and the couplings in HSE06 and then in the three other methods, in VASP (142 atoms): 6,424 s on 16 vCPUs (AMD EPYC)."]}